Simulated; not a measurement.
{"material": "VPd₂ on AlGaN₂(0001)", "family": "contacts to nitride semiconductors", "design": {"semiconductor": "AlGaN2", "face": "(0001)", "contact": "VPd2"}, "name": "VPd₂ on AlGaN₂(0001)", "semiconductor": "AlGaN2", "semiconductor_face": "(0001)", "contact": "VPd2", "contact_structure": "relaxed from COD 1523676", "contact_space_group": "Immm", "spin": "none, so any magnetic order is left out", "terminating_element": null, "segregated_element": null, "method": "Periodic cells of alternating semiconductor and contact, each with two interfaces and its own orientation of the contact, which takes the strain. The learned potential PET-MAD chose each cell's endings and arrangement. Our DFT code then relaxed all but the semiconductor's middle in r²SCAN (PAW, 480 eV). A barrier joins r²SCAN's Fermi level to the bulk's HSE06 band edges through the electrostatic potential in that middle, with spin–orbit coupling in the valence edge. It is the named face's, and the interface energy is the mean of that face's and the opposite one's. The interface energy is against the bulk semiconductor and the strained contact, whose strain energy is the learned potential's, at the chemical potentials given, which are in the middle of any range that is left free, and against the pure element for any added atoms. That with no reservoir has each cell at the potentials that favour it least, of those that the two crystals allow with the difference between the two mixed elements held as given. A relaxation has settled once its forces are under 0.12 eV/Å and the next step promises under 0.03 eV, or once they are under 0.35 eV/Å and two steps have gained under 0.03 eV.", "check_against_measurements": {"summary": "This method failed its comparison with measurements on such contacts. Against published electron barriers of 13 contacts on GaN and AlN, it was 1.16 eV off (root mean square), though studies of n-type and p-type layers differ by more than that among themselves. Within one study, the difference between two contacts was 1.00 eV off, which is worse than the 0.42 eV of predicting none. AlGaN₂, BN, most compounds and interface energies are unchecked. That comparison came before the search was made to favour stoichiometric faces, and a rerun of most of its cases was still worse than predicting none. The calculated gaps of GaN and AlN are 3.15 and 5.61 eV, against a measured 3.43 (Liu et al., MRS Proceedings) and 6.02 (Physical Review B 82, 075208, 2010). So these values are this method's, and aren't known to be a real contact's.", "properties": {}}, "notes": ["across this face the ordered alloy is a stack of pure planes, and each face is tried with only three of its four endings, so which parent compound's layer the contact meets, and a surplus of up to a plane, needn't be a preference", "on this polar face the barrier is rough, as the potential's slope in the semiconductor's middle is followed in a straight line to the face", "every interface is clean and at 0 K; the search lets the outer 3 to 4 Å of each crystal mix, which for a reactive metal can take up most or all of the contact, as that may be only 11 Å thick", "the search is short and can miss the lowest arrangement, and the barriers have no image lowering or band bending", "the k-mesh is shifted to leave out the zone's centre, so states at a band's very edge aren't sampled; a negative barrier means that the Fermi level lies in the band, and its size is rough", "VASP supplied the band edges' small steps from the k-mesh to the true extrema, and the spin–orbit shift", "the two mixed elements' chemical potentials differ as the energies of formation of AlN and GaN do, or as nearly as the contact allows", "in choosing the cells, any more or less N than a stoichiometric face has was priced at whichever end of the semiconductor's range of chemical potentials favours it least", "AlGaN₂ is an ordered crystal, which stands for the alloy with equal parts", "the search could add or remove outer atoms, so the element that meets the contact needn't be the one that usually ends this face"], "caution": "Some of these results are doubtful; see the notes after them.", "electron_barrier_eV": 1.8, "hole_barrier_eV": 2.38, "hse06_band_gap_eV": 4.18, "interface_energy_J_per_m2": 1.51, "interface_energy_with_no_reservoir_J_per_m2": 1.55, "values_are": "means over the cells", "cells_without_a_result": 0, "barrier_standard_error_eV": 0.14, "barrier_standard_error_is": "from the 0.27 eV by which such a contact's cells usually scatter", "chemical_potentials_against_the_elements_eV": {"Al": -2.6, "Ga": -0.65, "N": -0.65, "V": -0.42, "Pd": -0.21}, "cells": [{"contact_face": "(110)", "contact_strains_percent": [3.3, 0.8], "area_angstrom2": 60.0, "formula": "Al28Ga34N63Pd43V21", "electron_barrier_eV": 1.82, "hole_barrier_eV": 2.36, "interface_energy_J_per_m2": 1.27, "rough_electron_barrier_at_the_opposite_face_eV": 1.79, "k_mesh": [4, 4, 1], "largest_force_eV_per_angstrom": 0.073, "relaxation_settled": true, "thickest_mixed_layer_angstrom": 2.6, "contact_atoms": 64, "contact_atoms_over_3.6_angstrom_from_the_semiconductors": 42, "structure_from_the_learned_potential": {"lattice_angstrom": [[-1.573, 8.172, 0.0], [-6.291, -5.448, 0.0], [-0.796, -3.946, 38.595]], "species": ["V", "Pd", "Pd", "V", "Pd", "Pd", "V", "Pd", "Pd", "Pd", "Pd", "Pd", "Pd", "V", "Pd", "Pd", "Pd", "V", "N", "N", "N", "N", "N", "N", "N", "Ga", "Ga", "Ga", "Ga", "Ga", "V", "Ga", "N", "N", "N", "N", "N", "N", "N", "Al", "Al", "Al", "Al", "Al", "Al", "Al", "N", "N", "N", "N", "N", "N", "N", "Ga", "Ga", "Ga", "Ga", "Ga", "Ga", "Ga", "N", "N", "N", "N", "N", "N", "N", "Al", "Al", "Al", "Al", "Al", "Al", "Al", "N", "N", "N", "N", "N", "N", "N", "Ga", "Ga", "Ga", "Ga", "Ga", "Ga", "Ga", "N", "N", "N", "N", "N", "N", "N", "Al", "Al", "Al", "Al", "Al", "Al", "Al", "N", "N", "N", "N", "N", "N", "N", "Ga", "Ga", "Ga", "Ga", "Ga", "Ga", "Ga", "N", "N", "N", "N", "N", "N", "N", "Al", "Al", "Al", "Al", "Al", "Al", "Al", "N", "N", "N", "N", "N", "N", "N", "V", "Ga", "Ga", "Ga", "Ga", "Ga", "Ga", "Pd", "Pd", "Pd", "Pd", "Pd", "Pd", "V", "Ga", "V", "Pd", "Pd", "Pd", "Pd", "Pd", "Pd", "V", "V", "V", "V", "V", "V", "Pd", "Pd", "Pd", "Pd", "Pd", "Pd", "V", "V", "V", "Pd", "Pd", "Pd", "Pd", "Pd", "Pd", "V", "V", "V", "Pd", "Pd", "Pd", "Pd", "Pd", "Pd"], "cartesian_positions_angstrom": [[-3.817, 5.933, -14.85], [-2.891, 0.607, -14.831], [-1.791, 7.709, -14.791], [-0.73, 2.298, -14.725], [-3.375, 3.249, -14.766], [-4.865, -1.39, -14.72], [-5.591, 1.389, -14.552], [-1.28, 5.086, -14.698], [-5.982, 4.163, -14.68], [-1.962, -0.804, -12.743], [-6.496, -1.652, -12.636], [-4.421, 0.204, -12.573], [-2.243, 2.064, -12.588], [-7.033, 1.006, -12.395], [-2.974, 4.843, -12.549], [-6.004, -4.497, -12.601], [-4.966, 2.88, -12.495], [-4.11, -2.619, -12.45], [-6.371, 0.054, -10.609], [-4.65, -2.69, -10.59], [-3.156, 5.44, -10.462], [-7.803, 2.667, -10.563], [-1.654, 2.642, -10.371], [-4.652, 2.689, -10.29], [-3.163, 0.101, -10.308], [-4.786, -0.864, -9.895], [-6.257, -3.672, -9.928], [-1.538, -0.904, -9.889], [-1.596, 4.536, -9.857], [-6.289, 1.811, -9.76], [-3.157, 1.807, -9.823], [-4.682, 4.56, -9.788], [-4.751, -0.912, -7.932], [-6.268, -3.64, -7.944], [-1.561, -0.911, -7.91], [-1.565, 4.539, -7.895], [-3.142, 1.819, -7.905], [-6.294, 1.809, -7.844], [-4.724, 4.554, -7.86], [-3.15, -0.029, -7.346], [-1.541, 2.727, -7.333], [-0.009, 0.005, -7.304], [-4.728, 2.738, -7.291], [-3.134, 5.455, -7.302], [-4.729, -2.719, -7.31], [-6.299, -0.008, -7.286], [-4.723, -2.72, -5.431], [-6.293, -0.003, -5.415], [-3.15, -0.004, -5.457], [-4.716, 2.725, -5.421], [-0.003, 0.007, -5.426], [-1.57, 2.719, -5.448], [-3.143, 5.451, -5.424], [-6.291, -3.629, -4.749], [-1.576, 4.534, -4.751], [-4.717, -0.906, -4.75], [-6.294, 1.817, -4.75], [-1.576, -0.904, -4.755], [-3.142, 1.81, -4.762], [-4.719, 4.545, -4.753], [-6.291, -3.632, -2.798], [-1.573, 4.54, -2.798], [-4.718, -0.908, -2.798], [-6.291, 1.816, -2.798], [-1.573, -0.908, -2.798], [-3.145, 1.816, -2.798], [-4.718, 4.54, -2.798], [-4.718, -2.724, -2.226], [-6.291, 0.0, -2.226], [-3.145, 0.0, -2.226], [-4.718, 2.724, -2.226], [0.0, 0.0, -2.226], [-1.573, 2.724, -2.226], [-3.145, 5.448, -2.226], [-4.718, -2.724, -0.334], [-6.291, 0.0, -0.334], [-3.145, 0.0, -0.334], [-4.718, 2.724, -0.334], [0.0, 0.0, -0.334], [-1.573, 2.724, -0.334], [-3.145, 5.448, -0.334], [-6.291, -3.632, 0.334], [-1.573, 4.54, 0.334], [-4.718, -0.908, 0.334], [-6.291, 1.816, 0.334], [-1.573, -0.908, 0.334], [-3.145, 1.816, 0.334], [-4.718, 4.54, 0.334], [-6.291, -3.632, 2.3], [-1.573, 4.54, 2.3], [-4.718, -0.908, 2.3], [-6.291, 1.816, 2.3], [-1.573, -0.908, 2.3], [-3.145, 1.816, 2.3], [-4.718, 4.54, 2.3], [-4.718, -2.724, 2.872], [-6.291, 0.0, 2.872], [-3.145, 0.0, 2.872], [-4.718, 2.724, 2.872], [0.0, 0.0, 2.872], [-1.573, 2.724, 2.872], [-3.145, 5.448, 2.872], [-4.72, -2.722, 4.775], [-6.295, -0.006, 4.771], [-3.146, 0.004, 4.775], [-4.712, 2.724, 4.77], [-0.005, 0.004, 4.77], [-1.576, 2.727, 4.775], [-3.145, 5.447, 4.775], [-6.296, -3.627, 5.425], [-1.576, 4.538, 5.435], [-4.716, -0.904, 5.425], [-6.29, 1.816, 5.396], [-1.576, -0.909, 5.423], [-3.141, 1.818, 5.436], [-4.719, 4.54, 5.422], [-6.29, 1.816, 7.358], [-4.721, 4.533, 7.394], [-1.573, -0.912, 7.399], [-6.298, -3.631, 7.403], [-4.714, -0.9, 7.401], [-1.571, 4.538, 7.424], [-3.14, 1.824, 7.424], [0.005, -0.005, 7.908], [-6.287, 0.011, 7.928], [-4.729, 2.721, 7.933], [-4.719, -2.722, 7.948], [-3.157, 5.444, 7.969], [-3.138, 0.003, 7.972], [-1.565, 2.724, 7.998], [-4.738, -2.706, 9.829], [-7.791, 2.675, 9.828], [-3.18, 5.431, 9.866], [-6.28, 0.088, 9.864], [-4.812, 2.672, 9.868], [-3.114, 0.013, 9.877], [-1.554, 2.723, 9.931], [-6.319, 1.818, 10.506], [-4.668, -0.912, 10.58], [-1.606, 4.549, 10.622], [-4.773, 4.558, 10.632], [-1.568, -0.94, 10.613], [-3.139, 1.828, 10.641], [-6.253, -3.633, 10.646], [-0.75, 0.013, 12.798], [-4.832, -3.701, 12.803], [-3.736, 3.602, 12.85], [-1.746, 5.469, 12.926], [-5.451, -1.057, 12.928], [-3.355, 0.857, 12.929], [-1.285, 2.693, 13.09], [-5.925, 1.782, 13.072], [-2.852, -1.908, 13.164], [-6.507, -3.973, 15.092], [-2.31, -0.394, 15.141], [-5.444, 3.26, 15.128], [-7.047, -1.321, 15.153], [-3.357, 5.128, 15.161], [-4.988, 0.56, 15.154], [-4.408, -2.189, 15.144], [-2.845, 2.33, 15.134], [-1.346, 6.924, 15.25], [-4.429, 2.051, 17.274], [-6.006, -2.489, 17.281], [-2.902, 6.593, 17.355], [-5.007, 4.811, 17.334], [-6.59, 0.286, 17.331], [-1.833, 1.18, 17.33], [-3.949, -0.714, 17.317], [-7.069, 2.928, 17.324], [-2.359, 3.81, 17.349], [-6.144, 1.726, 19.513], [-1.425, 2.625, 19.549], [-2.97, -1.89, 19.491], [-5.088, -3.667, 19.509], [-1.93, 5.405, 19.514], [-3.508, 0.854, 19.488], [-5.604, -1.041, 19.482], [-0.854, -0.113, 19.524], [-4.017, 3.496, 19.494], [-1.438, 6.863, 21.674], [-3.022, 2.306, 21.663], [-4.582, -2.18, 21.626], [-0.388, 1.47, 21.728], [-3.555, 5.106, 21.666], [-5.153, 0.54, 21.656], [-0.898, 4.101, 21.696], [-2.476, -0.429, 21.698], [-5.638, 3.18, 21.665]]}, "structure_relaxed_in_r2scan": {"lattice_angstrom": [[-1.573, 8.172, 0.0], [-6.291, -5.448, 0.0], [-0.633, -3.741, 38.564]], "species": ["V", "Pd", "Pd", "V", "Pd", "Pd", "V", "Pd", "Pd", "Pd", "Pd", "Pd", "Pd", "V", "Pd", "Pd", "Pd", "V", "N", "N", "N", "N", "N", "N", "N", "Ga", "Ga", "Ga", "Ga", "Ga", "V", "Ga", "N", "N", "N", "N", "N", "N", "N", "Al", "Al", "Al", "Al", "Al", "Al", "Al", "N", "N", "N", "N", "N", "N", "N", "Ga", "Ga", "Ga", "Ga", "Ga", "Ga", "Ga", "N", "N", "N", "N", "N", "N", "N", "Al", "Al", "Al", "Al", "Al", "Al", "Al", "N", "N", "N", "N", "N", "N", "N", "Ga", "Ga", "Ga", "Ga", "Ga", "Ga", "Ga", "N", "N", "N", "N", "N", "N", "N", "Al", "Al", "Al", "Al", "Al", "Al", "Al", "N", "N", "N", "N", "N", "N", "N", "Ga", "Ga", "Ga", "Ga", "Ga", "Ga", "Ga", "N", "N", "N", "N", "N", "N", "N", "Al", "Al", "Al", "Al", "Al", "Al", "Al", "N", "N", "N", "N", "N", "N", "N", "V", "Ga", "Ga", "Ga", "Ga", "Ga", "Ga", "Pd", "Pd", "Pd", "Pd", "Pd", "Pd", "V", "Ga", "V", "Pd", "Pd", "Pd", "Pd", "Pd", "Pd", "V", "V", "V", "V", "V", "V", "Pd", "Pd", "Pd", "Pd", "Pd", "Pd", "V", "V", "V", "Pd", "Pd", "Pd", "Pd", "Pd", "Pd", "V", "V", "V", "Pd", "Pd", "Pd", "Pd", "Pd", "Pd"], "cartesian_positions_angstrom": [[-3.768, 5.824, -14.837], [-2.829, 0.497, -14.82], [-1.778, 7.599, -14.769], [-0.648, 2.196, -14.745], [-3.343, 3.153, -14.718], [-4.842, -1.491, -14.704], [-5.498, 1.31, -14.604], [-1.235, 4.975, -14.71], [-5.976, 4.04, -14.66], [-1.958, -0.897, -12.713], [-6.483, -1.754, -12.635], [-4.398, 0.145, -12.59], [-2.215, 1.955, -12.546], [-6.939, 0.909, -12.555], [-2.904, 4.751, -12.543], [-5.994, -4.656, -12.545], [-4.902, 2.827, -12.459], [-4.066, -2.698, -12.49], [-6.364, 0.067, -10.609], [-4.66, -2.691, -10.589], [-3.167, 5.457, -10.453], [-7.83, 2.738, -10.457], [-1.641, 2.675, -10.342], [-4.682, 2.705, -10.252], [-3.171, 0.096, -10.257], [-4.799, -0.867, -9.906], [-6.254, -3.631, -9.885], [-1.54, -0.894, -9.879], [-1.596, 4.573, -9.871], [-6.32, 1.816, -9.784], [-3.163, 1.824, -9.882], [-4.696, 4.58, -9.79], [-4.754, -0.904, -7.918], [-6.273, -3.615, -7.898], [-1.567, -0.899, -7.885], [-1.571, 4.556, -7.886], [-3.143, 1.837, -7.909], [-6.299, 1.814, -7.836], [-4.73, 4.566, -7.844], [-3.154, -0.003, -7.363], [-1.559, 2.741, -7.338], [-0.008, 0.017, -7.31], [-4.726, 2.739, -7.312], [-3.14, 5.467, -7.307], [-4.728, -2.703, -7.3], [-6.302, 0.002, -7.293], [-4.721, -2.712, -5.411], [-6.293, 0.002, -5.406], [-3.153, 0.006, -5.45], [-4.716, 2.73, -5.419], [-0.004, 0.012, -5.416], [-1.575, 2.728, -5.435], [-3.144, 5.455, -5.414], [-6.295, -3.622, -4.758], [-1.576, 4.54, -4.758], [-4.716, -0.898, -4.756], [-6.294, 1.824, -4.76], [-1.58, -0.898, -4.766], [-3.145, 1.817, -4.768], [-4.718, 4.547, -4.76], [-6.291, -3.632, -2.798], [-1.573, 4.54, -2.798], [-4.718, -0.908, -2.798], [-6.291, 1.816, -2.798], [-1.573, -0.908, -2.798], [-3.145, 1.816, -2.798], [-4.718, 4.54, -2.798], [-4.718, -2.724, -2.226], [-6.291, 0.0, -2.226], [-3.145, 0.0, -2.226], [-4.718, 2.724, -2.226], [0.0, 0.0, -2.226], [-1.573, 2.724, -2.226], [-3.145, 5.448, -2.226], [-4.718, -2.724, -0.334], [-6.291, 0.0, -0.334], [-3.145, 0.0, -0.334], [-4.718, 2.724, -0.334], [0.0, 0.0, -0.334], [-1.573, 2.724, -0.334], [-3.145, 5.448, -0.334], [-6.291, -3.632, 0.334], [-1.573, 4.54, 0.334], [-4.718, -0.908, 0.334], [-6.291, 1.816, 0.334], [-1.573, -0.908, 0.334], [-3.145, 1.816, 0.334], [-4.718, 4.54, 0.334], [-6.291, -3.632, 2.3], [-1.573, 4.54, 2.3], [-4.718, -0.908, 2.3], [-6.291, 1.816, 2.3], [-1.573, -0.908, 2.3], [-3.145, 1.816, 2.3], [-4.718, 4.54, 2.3], [-4.718, -2.724, 2.872], [-6.291, 0.0, 2.872], [-3.145, 0.0, 2.872], [-4.718, 2.724, 2.872], [0.0, 0.0, 2.872], [-1.573, 2.724, 2.872], [-3.145, 5.448, 2.872], [-4.727, -2.727, 4.766], [-6.304, -0.009, 4.762], [-3.155, 0.001, 4.767], [-4.722, 2.72, 4.761], [-0.013, -0.002, 4.761], [-1.584, 2.723, 4.766], [-3.154, 5.443, 4.766], [-6.305, -3.633, 5.428], [-1.586, 4.535, 5.441], [-4.728, -0.91, 5.429], [-6.3, 1.811, 5.405], [-1.586, -0.915, 5.429], [-3.152, 1.816, 5.44], [-4.728, 4.535, 5.43], [-6.311, 1.806, 7.354], [-4.742, 4.526, 7.389], [-1.594, -0.919, 7.389], [-6.319, -3.644, 7.388], [-4.739, -0.909, 7.389], [-1.594, 4.533, 7.41], [-3.164, 1.82, 7.407], [-0.018, -0.014, 7.92], [-6.312, -0.002, 7.943], [-4.75, 2.713, 7.95], [-4.744, -2.733, 7.965], [-3.18, 5.438, 7.992], [-3.162, -0.001, 7.98], [-1.585, 2.718, 8.01], [-4.766, -2.722, 9.827], [-7.808, 2.654, 9.828], [-3.213, 5.423, 9.875], [-6.307, 0.075, 9.861], [-4.856, 2.654, 9.866], [-3.142, 0.012, 9.856], [-1.577, 2.715, 9.908], [-6.354, 1.782, 10.494], [-4.679, -0.931, 10.607], [-1.672, 4.513, 10.692], [-4.808, 4.546, 10.68], [-1.611, -0.938, 10.646], [-3.158, 1.825, 10.675], [-6.286, -3.634, 10.693], [-0.755, 0.015, 12.793], [-4.823, -3.74, 12.817], [-3.693, 3.623, 12.836], [-1.692, 5.483, 12.963], [-5.44, -1.079, 12.933], [-3.363, 0.825, 12.92], [-1.317, 2.628, 13.137], [-5.898, 1.798, 13.097], [-2.84, -1.931, 13.18], [-6.441, -3.988, 15.085], [-2.266, -0.393, 15.127], [-5.382, 3.259, 15.143], [-6.999, -1.335, 15.148], [-3.304, 5.124, 15.144], [-4.947, 0.542, 15.14], [-4.36, -2.184, 15.087], [-2.801, 2.327, 15.079], [-1.295, 6.924, 15.248], [-4.395, 2.054, 17.286], [-5.98, -2.477, 17.31], [-2.853, 6.615, 17.332], [-4.95, 4.829, 17.308], [-6.529, 0.283, 17.308], [-1.788, 1.184, 17.297], [-3.889, -0.692, 17.308], [-7.021, 2.946, 17.325], [-2.321, 3.826, 17.33], [-6.04, 1.77, 19.516], [-1.293, 2.671, 19.493], [-2.851, -1.852, 19.458], [-4.973, -3.624, 19.491], [-1.828, 5.443, 19.477], [-3.398, 0.891, 19.474], [-5.496, -0.987, 19.492], [-0.759, -0.066, 19.507], [-3.923, 3.542, 19.493], [-1.31, 6.933, 21.665], [-2.898, 2.372, 21.663], [-4.478, -2.11, 21.663], [-0.251, 1.526, 21.685], [-3.417, 5.171, 21.628], [-5.027, 0.6, 21.649], [-0.79, 4.168, 21.674], [-2.36, -0.356, 21.683], [-5.5, 3.255, 21.665]]}}, {"contact_face": "(001)", "contact_strains_percent": [0.2, -2.7], "area_angstrom2": 60.0, "formula": "Al28Ga35N63Pd36V18", "electron_barrier_eV": 1.75, "hole_barrier_eV": 2.43, "interface_energy_J_per_m2": 1.62, "rough_electron_barrier_at_the_opposite_face_eV": 0.97, "k_mesh": [6, 2, 1], "largest_force_eV_per_angstrom": 0.092, "relaxation_settled": true, "thickest_mixed_layer_angstrom": 0.0, "contact_atoms": 54, "contact_atoms_over_3.6_angstrom_from_the_semiconductors": 32, "structure_from_the_learned_potential": {"lattice_angstrom": [[0.0, 5.448, 0.0], [-11.009, -2.724, 0.0], [-4.23, -2.437, 36.093]], "species": ["Pd", "Pd", "Pd", "Pd", "Pd", "Pd", "Pd", "Pd", "Pd", "Pd", "Pd", "Pd", "V", "V", "V", "V", "V", "V", "N", "N", "N", "N", "N", "N", "N", "Ga", "Ga", "Ga", "Ga", "Ga", "Ga", "Ga", "N", "N", "N", "N", "N", "N", "N", "Al", "Al", "Al", "Al", "Al", "Al", "Al", "N", "N", "N", "N", "N", "N", "N", "Ga", "Ga", "Ga", "Ga", "Ga", "Ga", "Ga", "N", "N", "N", "N", "N", "N", "N", "Al", "Al", "Al", "Al", "Al", "Al", "Al", "N", "N", "N", "N", "N", "N", "N", "Ga", "Ga", "Ga", "Ga", "Ga", "Ga", "Ga", "N", "N", "N", "N", "N", "N", "N", "Al", "Al", "Al", "Al", "Al", "Al", "Al", "N", "N", "N", "N", "N", "N", "N", "Ga", "Ga", "Ga", "Ga", "Ga", "Ga", "Ga", "N", "N", "N", "N", "N", "N", "N", "Al", "Al", "Al", "Al", "Al", "Al", "Al", "N", "N", "N", "N", "N", "N", "N", "Ga", "Ga", "Ga", "Ga", "Ga", "Ga", "Ga", "Pd", "Pd", "Pd", "Pd", "Pd", "Pd", "Pd", "Pd", "Pd", "Pd", "Pd", "Pd", "V", "V", "V", "V", "V", "V", "Pd", "Pd", "Pd", "Pd", "Pd", "Pd", "Pd", "Pd", "Pd", "Pd", "Pd", "Pd", "V", "V", "V", "V", "V", "V"], "cartesian_positions_angstrom": [[-5.23, 2.847, -15.184], [-8.925, 0.124, -15.183], [-1.573, 2.855, -15.18], [-8.924, 2.873, -15.158], [-5.232, 0.148, -15.16], [-1.574, 0.109, -15.135], [-7.02, -1.236, -13.578], [-7.131, 1.489, -13.578], [-3.46, 4.219, -13.556], [-10.695, 1.498, -13.556], [-10.814, -1.237, -13.533], [-3.341, 1.486, -13.533], [-5.167, 2.725, -12.371], [-8.989, -0.001, -12.372], [-1.574, 3.026, -12.368], [-8.797, 2.946, -12.31], [-5.36, 0.22, -12.308], [-1.574, 0.045, -12.18], [-0.098, -0.013, -10.558], [-3.05, -0.012, -10.559], [-7.96, 2.731, -10.539], [-6.193, 0.008, -10.537], [-4.753, 2.721, -10.509], [-9.4, -0.004, -10.509], [-1.573, 2.712, -10.492], [-10.994, -0.951, -9.889], [-3.16, 1.773, -9.888], [-6.365, 1.817, -9.875], [-7.788, -0.909, -9.875], [-9.537, 1.812, -9.84], [-4.617, -0.913, -9.838], [-1.574, 4.497, -9.72], [-6.306, 1.823, -7.932], [-3.15, 1.813, -7.925], [-7.848, -0.902, -7.933], [-11.004, -0.911, -7.926], [-4.7, -0.904, -7.911], [-9.454, 1.82, -7.912], [-1.573, 4.528, -7.828], [-4.72, 2.722, -7.323], [-9.435, -0.002, -7.323], [-7.871, 2.729, -7.321], [-6.284, 0.005, -7.321], [-1.573, 2.701, -7.293], [-3.149, 0.009, -7.283], [0.003, 0.009, -7.284], [-9.434, 0.0, -5.447], [-6.291, 0.003, -5.447], [-7.866, 2.727, -5.447], [-3.151, 0.003, -5.42], [-4.723, 2.724, -5.447], [0.003, 0.004, -5.421], [-1.574, 2.716, -5.425], [-11.005, -0.905, -4.742], [-7.863, -0.906, -4.752], [-9.432, 1.815, -4.748], [-4.724, -0.909, -4.748], [-6.293, 1.818, -4.752], [-1.574, 4.539, -4.746], [-3.151, 1.819, -4.742], [-11.009, -0.908, -2.798], [-7.864, -0.908, -2.798], [-9.436, 1.816, -2.798], [-4.718, -0.908, -2.798], [-6.291, 1.816, -2.798], [-1.573, 4.54, -2.798], [-3.145, 1.816, -2.798], [-9.436, 0.0, -2.226], [-6.291, 0.0, -2.226], [-7.864, 2.724, -2.226], [-3.145, 0.0, -2.226], [-4.718, 2.724, -2.226], [0.0, 0.0, -2.226], [-1.573, 2.724, -2.226], [-9.436, 0.0, -0.334], [-6.291, 0.0, -0.334], [-7.864, 2.724, -0.334], [-3.145, 0.0, -0.334], [-4.718, 2.724, -0.334], [0.0, 0.0, -0.334], [-1.573, 2.724, -0.334], [-11.009, -0.908, 0.334], [-7.864, -0.908, 0.334], [-9.436, 1.816, 0.334], [-4.718, -0.908, 0.334], [-6.291, 1.816, 0.334], [-1.573, 4.54, 0.334], [-3.145, 1.816, 0.334], [-11.009, -0.908, 2.3], [-7.864, -0.908, 2.3], [-9.436, 1.816, 2.3], [-4.718, -0.908, 2.3], [-6.291, 1.816, 2.3], [-1.573, 4.54, 2.3], [-3.145, 1.816, 2.3], [-9.436, 0.0, 2.872], [-6.291, 0.0, 2.872], [-7.864, 2.724, 2.872], [-3.145, 0.0, 2.872], [-4.718, 2.724, 2.872], [0.0, 0.0, 2.872], [-1.573, 2.724, 2.872], [-9.437, 0.001, 4.768], [-6.29, 0.002, 4.77], [-7.863, 2.723, 4.772], [-3.147, 0.0, 4.773], [-4.718, 2.725, 4.773], [-0.002, -0.0, 4.772], [-1.576, 2.725, 4.77], [-11.01, -0.906, 5.418], [-7.863, -0.906, 5.417], [-9.437, 1.817, 5.424], [-4.719, -0.907, 5.426], [-6.289, 1.816, 5.427], [-1.575, 4.54, 5.428], [-3.145, 1.816, 5.427], [-7.864, -0.905, 7.386], [0.002, 1.818, 7.388], [-4.722, -0.908, 7.403], [-3.139, 1.817, 7.405], [-6.285, 1.815, 7.406], [-1.579, 4.539, 7.407], [-9.436, 1.817, 7.402], [-7.859, 2.735, 7.939], [-9.435, -0.007, 7.944], [-0.004, 0.009, 7.941], [-6.299, -0.005, 7.955], [-4.71, 2.726, 7.955], [-3.154, 0.002, 7.957], [-1.563, 2.72, 7.958], [-7.854, 2.732, 9.848], [-0.013, 0.007, 9.851], [-9.435, -0.022, 9.852], [-4.693, 2.719, 9.873], [-6.324, -0.02, 9.872], [-3.175, -0.007, 9.877], [-1.541, 2.705, 9.876], [-9.436, 1.815, 10.442], [-6.297, 1.813, 10.486], [-1.568, 4.537, 10.498], [-3.14, 1.808, 10.568], [-4.73, -0.918, 10.576], [-10.993, -0.929, 10.629], [-7.88, -0.93, 10.634], [-9.464, 0.385, 12.525], [-5.844, 0.39, 12.557], [-9.471, -2.28, 12.557], [-2.092, 3.115, 12.564], [-5.81, 3.148, 12.582], [-2.139, 0.418, 12.584], [-0.273, 4.506, 14.07], [-7.659, 1.783, 14.074], [-3.98, 1.778, 14.068], [-3.965, -0.948, 14.071], [-0.284, 1.772, 14.102], [-7.65, -0.952, 14.108], [-2.133, 3.141, 15.351], [-9.473, 0.412, 15.368], [-5.805, 0.417, 15.356], [-2.134, 0.415, 15.374], [-5.804, 3.139, 15.381], [-9.473, -2.306, 15.416], [-0.306, 1.782, 16.761], [-3.966, 1.782, 16.745], [-7.633, 1.781, 16.758], [-0.304, 4.504, 16.754], [-3.971, -0.945, 16.746], [-7.63, -0.944, 16.766], [-2.137, 3.145, 18.246], [-5.797, 3.14, 18.254], [-9.474, -2.304, 18.244], [-2.14, 0.416, 18.236], [-5.796, 0.421, 18.238], [-9.471, 0.418, 18.236], [-3.982, -0.952, 19.58], [-7.626, -0.952, 19.578], [-0.311, 1.781, 19.578], [-3.962, 1.781, 19.582], [-7.645, 1.78, 19.579], [-0.292, 4.504, 19.578]]}, "structure_relaxed_in_r2scan": {"lattice_angstrom": [[0.0, 5.448, 0.0], [-11.009, -2.724, 0.0], [-4.232, -2.453, 36.057]], "species": ["Pd", "Pd", "Pd", "Pd", "Pd", "Pd", "Pd", "Pd", "Pd", "Pd", "Pd", "Pd", "V", "V", "V", "V", "V", "V", "N", "N", "N", "N", "N", "N", "N", "Ga", "Ga", "Ga", "Ga", "Ga", "Ga", "Ga", "N", "N", "N", "N", "N", "N", "N", "Al", "Al", "Al", "Al", "Al", "Al", "Al", "N", "N", "N", "N", "N", "N", "N", "Ga", "Ga", "Ga", "Ga", "Ga", "Ga", "Ga", "N", "N", "N", "N", "N", "N", "N", "Al", "Al", "Al", "Al", "Al", "Al", "Al", "N", "N", "N", "N", "N", "N", "N", "Ga", "Ga", "Ga", "Ga", "Ga", "Ga", "Ga", "N", "N", "N", "N", "N", "N", "N", "Al", "Al", "Al", "Al", "Al", "Al", "Al", "N", "N", "N", "N", "N", "N", "N", "Ga", "Ga", "Ga", "Ga", "Ga", "Ga", "Ga", "N", "N", "N", "N", "N", "N", "N", "Al", "Al", "Al", "Al", "Al", "Al", "Al", "N", "N", "N", "N", "N", "N", "N", "Ga", "Ga", "Ga", "Ga", "Ga", "Ga", "Ga", "Pd", "Pd", "Pd", "Pd", "Pd", "Pd", "Pd", "Pd", "Pd", "Pd", "Pd", "Pd", "V", "V", "V", "V", "V", "V", "Pd", "Pd", "Pd", "Pd", "Pd", "Pd", "Pd", "Pd", "Pd", "Pd", "Pd", "Pd", "V", "V", "V", "V", "V", "V"], "cartesian_positions_angstrom": [[-5.216, 2.86, -15.155], [-8.931, 0.136, -15.15], [-1.576, 2.877, -15.152], [-8.931, 2.89, -15.131], [-5.219, 0.167, -15.14], [-1.576, 0.124, -15.123], [-7.009, -1.215, -13.6], [-7.137, 1.509, -13.598], [-3.464, 4.235, -13.557], [-10.695, 1.509, -13.557], [-10.842, -1.219, -13.535], [-3.31, 1.504, -13.531], [-5.148, 2.715, -12.408], [-9.003, -0.009, -12.41], [-1.575, 3.031, -12.378], [-8.769, 2.968, -12.336], [-5.383, 0.242, -12.333], [-1.568, 0.054, -12.184], [-0.113, -0.007, -10.519], [-3.034, -0.008, -10.518], [-7.978, 2.733, -10.529], [-6.177, 0.008, -10.528], [-4.762, 2.725, -10.517], [-9.392, 0.002, -10.518], [-1.573, 2.73, -10.485], [-10.993, -0.938, -9.898], [-3.162, 1.785, -9.898], [-6.372, 1.823, -9.892], [-7.783, -0.901, -9.891], [-9.548, 1.814, -9.853], [-4.608, -0.91, -9.851], [-1.574, 4.502, -9.704], [-6.306, 1.822, -7.924], [-3.151, 1.815, -7.906], [-7.849, -0.902, -7.923], [-11.004, -0.909, -7.906], [-4.701, -0.907, -7.898], [-9.454, 1.817, -7.899], [-1.573, 4.525, -7.798], [-4.722, 2.722, -7.329], [-9.433, -0.002, -7.329], [-7.87, 2.728, -7.333], [-6.284, 0.004, -7.332], [-1.573, 2.698, -7.292], [-3.15, 0.009, -7.29], [0.005, 0.009, -7.29], [-9.432, -0.001, -5.436], [-6.289, 0.002, -5.439], [-7.865, 2.726, -5.44], [-3.15, 0.002, -5.41], [-4.722, 2.723, -5.436], [0.005, 0.002, -5.41], [-1.573, 2.713, -5.41], [-11.002, -0.907, -4.75], [-7.861, -0.907, -4.762], [-9.431, 1.814, -4.757], [-4.723, -0.91, -4.757], [-6.294, 1.817, -4.762], [-1.573, 4.538, -4.756], [-3.152, 1.817, -4.749], [-11.009, -0.908, -2.798], [-7.864, -0.908, -2.798], [-9.436, 1.816, -2.798], [-4.718, -0.908, -2.798], [-6.291, 1.816, -2.798], [-1.573, 4.54, -2.798], [-3.145, 1.816, -2.798], [-9.436, 0.0, -2.226], [-6.291, 0.0, -2.226], [-7.864, 2.724, -2.226], [-3.145, 0.0, -2.226], [-4.718, 2.724, -2.226], [0.0, 0.0, -2.226], [-1.573, 2.724, -2.226], [-9.436, 0.0, -0.334], [-6.291, 0.0, -0.334], [-7.864, 2.724, -0.334], [-3.145, 0.0, -0.334], [-4.718, 2.724, -0.334], [0.0, 0.0, -0.334], [-1.573, 2.724, -0.334], [-11.009, -0.908, 0.334], [-7.864, -0.908, 0.334], [-9.436, 1.816, 0.334], [-4.718, -0.908, 0.334], [-6.291, 1.816, 0.334], [-1.573, 4.54, 0.334], [-3.145, 1.816, 0.334], [-11.009, -0.908, 2.3], [-7.864, -0.908, 2.3], [-9.436, 1.816, 2.3], [-4.718, -0.908, 2.3], [-6.291, 1.816, 2.3], [-1.573, 4.54, 2.3], [-3.145, 1.816, 2.3], [-9.436, 0.0, 2.872], [-6.291, 0.0, 2.872], [-7.864, 2.724, 2.872], [-3.145, 0.0, 2.872], [-4.718, 2.724, 2.872], [0.0, 0.0, 2.872], [-1.573, 2.724, 2.872], [-9.436, 0.002, 4.76], [-6.289, 0.002, 4.762], [-7.862, 2.722, 4.764], [-3.146, 0.0, 4.766], [-4.717, 2.724, 4.766], [-0.002, -0.002, 4.765], [-1.574, 2.726, 4.763], [-11.009, -0.907, 5.422], [-7.863, -0.907, 5.421], [-9.436, 1.816, 5.43], [-4.72, -0.908, 5.431], [-6.288, 1.815, 5.433], [-1.576, 4.539, 5.433], [-3.143, 1.816, 5.432], [-7.865, -0.906, 7.375], [0.003, 1.819, 7.377], [-4.725, -0.908, 7.393], [-3.138, 1.815, 7.395], [-6.284, 1.815, 7.398], [-1.579, 4.538, 7.399], [-9.437, 1.817, 7.393], [-7.859, 2.735, 7.956], [-9.434, -0.009, 7.962], [-0.005, 0.011, 7.957], [-6.302, -0.008, 7.972], [-4.706, 2.727, 7.971], [-3.157, 0.001, 7.973], [-1.561, 2.717, 7.974], [-7.85, 2.732, 9.846], [-0.017, 0.006, 9.847], [-9.431, -0.031, 9.849], [-4.679, 2.713, 9.868], [-6.332, -0.03, 9.868], [-3.186, -0.014, 9.871], [-1.528, 2.695, 9.872], [-9.436, 1.808, 10.46], [-6.29, 1.806, 10.504], [-1.573, 4.53, 10.516], [-3.128, 1.801, 10.601], [-4.738, -0.925, 10.615], [-10.985, -0.936, 10.678], [-7.882, -0.938, 10.687], [-9.468, 0.397, 12.54], [-5.848, 0.399, 12.569], [-9.468, -2.279, 12.544], [-2.092, 3.123, 12.572], [-5.824, 3.151, 12.573], [-2.121, 0.421, 12.576], [-0.27, 4.508, 14.049], [-7.662, 1.784, 14.055], [-3.978, 1.775, 14.027], [-3.964, -0.95, 14.026], [-0.282, 1.768, 14.056], [-7.656, -0.956, 14.062], [-2.131, 3.146, 15.35], [-9.474, 0.418, 15.371], [-5.806, 0.422, 15.349], [-2.138, 0.41, 15.373], [-5.8, 3.132, 15.381], [-9.475, -2.313, 15.424], [-0.312, 1.78, 16.736], [-3.96, 1.782, 16.718], [-7.632, 1.781, 16.741], [-0.31, 4.504, 16.736], [-3.97, -0.946, 16.717], [-7.628, -0.945, 16.741], [-2.141, 3.144, 18.231], [-5.792, 3.139, 18.226], [-9.478, -2.305, 18.216], [-2.142, 0.416, 18.216], [-5.79, 0.42, 18.21], [-9.478, 0.414, 18.212], [-3.988, -0.949, 19.543], [-7.62, -0.949, 19.526], [-0.311, 1.783, 19.549], [-3.961, 1.78, 19.55], [-7.641, 1.779, 19.538], [-0.29, 4.508, 19.554]]}}, {"contact_face": "(001)", "contact_strains_percent": [4.2, 0.2], "area_angstrom2": 42.8, "formula": "Al20Ga25N45Pd30V16", "electron_barrier_eV": 2.0, "hole_barrier_eV": 2.18, "interface_energy_J_per_m2": 1.62, "rough_electron_barrier_at_the_opposite_face_eV": 1.11, "k_mesh": [6, 4, 1], "largest_force_eV_per_angstrom": 0.093, "relaxation_settled": true, "thickest_mixed_layer_angstrom": 0.0, "contact_atoms": 46, "contact_atoms_over_3.6_angstrom_from_the_semiconductors": 32, "structure_from_the_learned_potential": {"lattice_angstrom": [[0.0, 5.448, 0.0], [-7.864, -2.724, 0.0], [-2.033, 0.674, 38.901]], "species": ["Pd", "Pd", "Pd", "Pd", "Pd", "Pd", "Pd", "Pd", "V", "V", "V", "V", "N", "N", "N", "N", "N", "Ga", "Ga", "Ga", "Ga", "Ga", "N", "N", "N", "N", "N", "Al", "Al", "Al", "Al", "Al", "N", "N", "N", "N", "N", "Ga", "Ga", "Ga", "Ga", "Ga", "N", "N", "N", "N", "N", "Al", "Al", "Al", "Al", "Al", "N", "N", "N", "N", "N", "Ga", "Ga", "Ga", "Ga", "Ga", "N", "N", "N", "N", "N", "Al", "Al", "Al", "Al", "Al", "N", "N", "N", "N", "N", "Ga", "Ga", "Ga", "Ga", "Ga", "N", "N", "N", "N", "N", "Al", "Al", "Al", "Al", "Al", "N", "N", "N", "N", "N", "Ga", "Ga", "Ga", "Ga", "Ga", "Pd", "Pd", "Pd", "Pd", "Pd", "Pd", "V", "V", "V", "V", "Pd", "Pd", "Pd", "Pd", "Pd", "Pd", "Pd", "Pd", "V", "V", "V", "V", "Pd", "Pd", "Pd", "Pd", "Pd", "Pd", "Pd", "Pd", "V", "V", "V", "V"], "cartesian_positions_angstrom": [[-4.68, 2.864, -15.001], [-0.756, 0.164, -14.98], [-0.758, 2.888, -14.977], [-4.68, 0.139, -14.914], [-6.651, -1.196, -13.502], [-2.677, 4.247, -13.464], [-2.764, 1.517, -13.462], [-6.64, 1.525, -13.45], [-4.687, 3.065, -12.366], [-0.656, 0.258, -12.336], [-0.857, 2.756, -12.32], [-4.687, 0.07, -12.164], [-6.185, -0.01, -10.551], [-3.257, -0.011, -10.546], [-0.058, -0.006, -10.528], [-1.515, 2.72, -10.516], [-4.716, 2.718, -10.499], [-6.318, 1.782, -9.908], [-3.116, 1.783, -9.899], [-1.667, 4.545, -9.871], [-7.764, -0.906, -9.856], [-4.723, -0.945, -9.707], [-6.297, 1.818, -7.935], [-3.14, 1.817, -7.931], [-1.589, 4.546, -7.929], [-7.846, -0.903, -7.921], [-4.718, -0.92, -7.819], [-1.572, 2.726, -7.331], [-0.002, -0.001, -7.33], [-4.72, 2.699, -7.297], [-6.298, 0.014, -7.289], [-3.137, 0.011, -7.291], [-6.297, 0.005, -5.423], [-3.141, 0.004, -5.425], [-4.72, 2.715, -5.427], [-0.002, 0.001, -5.45], [-1.573, 2.726, -5.45], [-7.869, -0.909, -4.751], [-4.719, -0.908, -4.75], [-6.296, 1.819, -4.743], [-1.569, 4.539, -4.75], [-3.142, 1.819, -4.744], [-7.864, -0.908, -2.798], [-4.718, -0.908, -2.798], [-6.291, 1.816, -2.798], [-1.573, 4.54, -2.798], [-3.145, 1.816, -2.798], [-6.291, 0.0, -2.226], [-3.145, 0.0, -2.226], [-4.718, 2.724, -2.226], [0.0, 0.0, -2.226], [-1.573, 2.724, -2.226], [-6.291, 0.0, -0.334], [-3.145, 0.0, -0.334], [-4.718, 2.724, -0.334], [0.0, 0.0, -0.334], [-1.573, 2.724, -0.334], [-7.864, -0.908, 0.334], [-4.718, -0.908, 0.334], [-6.291, 1.816, 0.334], [-1.573, 4.54, 0.334], [-3.145, 1.816, 0.334], [-7.864, -0.908, 2.3], [-4.718, -0.908, 2.3], [-6.291, 1.816, 2.3], [-1.573, 4.54, 2.3], [-3.145, 1.816, 2.3], [-6.291, 0.0, 2.872], [-3.145, 0.0, 2.872], [-4.718, 2.724, 2.872], [0.0, 0.0, 2.872], [-1.573, 2.724, 2.872], [-6.288, 0.001, 4.77], [-3.149, 0.001, 4.77], [-4.719, 2.724, 4.766], [0.001, -0.0, 4.774], [-1.575, 2.724, 4.774], [-7.86, -0.904, 5.421], [-4.719, -0.913, 5.427], [-6.285, 1.816, 5.426], [-1.577, 4.544, 5.421], [-3.152, 1.816, 5.426], [-4.718, -0.918, 7.397], [-3.153, 1.815, 7.4], [-6.282, 1.815, 7.4], [-7.854, -0.903, 7.399], [-1.581, 4.545, 7.4], [-1.577, 2.72, 7.926], [-7.858, 2.72, 7.926], [-3.166, 0.003, 7.958], [-6.27, 0.003, 7.958], [-4.718, 2.726, 7.99], [-7.855, 2.713, 9.833], [-1.583, 2.712, 9.833], [-3.192, 0.004, 9.87], [-6.246, 0.004, 9.87], [-4.72, 2.72, 9.908], [-1.618, 4.542, 10.431], [-7.818, -0.908, 10.438], [-6.295, 1.814, 10.588], [-3.144, 1.814, 10.589], [-4.719, -0.93, 10.669], [-0.944, 2.903, 12.484], [-0.693, 0.184, 12.51], [-6.132, -1.513, 12.948], [-3.359, 3.936, 12.961], [-3.192, 1.199, 13.074], [-6.311, 1.198, 13.073], [-4.752, 2.395, 14.656], [-4.751, -0.322, 14.707], [-0.82, 4.671, 14.697], [-0.823, 1.982, 14.695], [-6.725, -1.892, 15.804], [-2.767, 0.831, 15.835], [-6.727, 0.831, 15.839], [-2.781, 3.557, 15.812], [-0.818, 2.222, 17.288], [-4.751, 2.179, 17.261], [-0.817, 4.945, 17.288], [-4.75, -0.55, 17.271], [-2.786, 3.555, 18.605], [-6.718, -1.893, 18.6], [-2.786, 0.832, 18.611], [-6.716, 0.832, 18.614], [-0.816, 2.195, 19.932], [-4.753, 2.195, 19.921], [-0.816, 4.914, 19.936], [-4.754, -0.526, 19.926], [-2.788, 3.555, 21.278], [-6.714, -1.89, 21.268], [-2.784, 0.831, 21.278], [-6.714, 0.834, 21.312], [-4.753, -0.528, 22.608], [-0.821, 2.195, 22.601], [-4.755, 2.186, 22.607], [-0.819, 4.908, 22.621]]}, "structure_relaxed_in_r2scan": {"lattice_angstrom": [[0.0, 5.448, 0.0], [-7.864, -2.724, 0.0], [-2.051, 0.69, 38.888]], "species": ["Pd", "Pd", "Pd", "Pd", "Pd", "Pd", "Pd", "Pd", "V", "V", "V", "V", "N", "N", "N", "N", "N", "Ga", "Ga", "Ga", "Ga", "Ga", "N", "N", "N", "N", "N", "Al", "Al", "Al", "Al", "Al", "N", "N", "N", "N", "N", "Ga", "Ga", "Ga", "Ga", "Ga", "N", "N", "N", "N", "N", "Al", "Al", "Al", "Al", "Al", "N", "N", "N", "N", "N", "Ga", "Ga", "Ga", "Ga", "Ga", "N", "N", "N", "N", "N", "Al", "Al", "Al", "Al", "Al", "N", "N", "N", "N", "N", "Ga", "Ga", "Ga", "Ga", "Ga", "N", "N", "N", "N", "N", "Al", "Al", "Al", "Al", "Al", "N", "N", "N", "N", "N", "Ga", "Ga", "Ga", "Ga", "Ga", "Pd", "Pd", "Pd", "Pd", "Pd", "Pd", "V", "V", "V", "V", "Pd", "Pd", "Pd", "Pd", "Pd", "Pd", "Pd", "Pd", "V", "V", "V", "V", "Pd", "Pd", "Pd", "Pd", "Pd", "Pd", "Pd", "Pd", "V", "V", "V", "V"], "cartesian_positions_angstrom": [[-4.701, 2.874, -14.966], [-0.766, 0.168, -14.952], [-0.758, 2.886, -14.956], [-4.7, 0.143, -14.895], [-6.663, -1.19, -13.496], [-2.682, 4.26, -13.488], [-2.799, 1.534, -13.48], [-6.65, 1.528, -13.461], [-4.7, 3.085, -12.376], [-0.616, 0.264, -12.359], [-0.94, 2.755, -12.357], [-4.671, 0.061, -12.172], [-6.168, 0.002, -10.513], [-3.266, -0.003, -10.517], [-0.057, -0.002, -10.532], [-1.512, 2.724, -10.514], [-4.715, 2.74, -10.493], [-6.313, 1.794, -9.91], [-3.121, 1.795, -9.905], [-1.671, 4.554, -9.89], [-7.755, -0.893, -9.878], [-4.721, -0.937, -9.692], [-6.294, 1.821, -7.915], [-3.14, 1.818, -7.914], [-1.583, 4.547, -7.923], [-7.849, -0.903, -7.917], [-4.716, -0.92, -7.792], [-1.571, 2.728, -7.339], [0.001, 0.002, -7.337], [-4.717, 2.7, -7.294], [-6.298, 0.013, -7.297], [-3.133, 0.011, -7.297], [-6.296, 0.005, -5.415], [-3.138, 0.004, -5.415], [-4.717, 2.713, -5.412], [-0.001, 0.002, -5.441], [-1.57, 2.726, -5.443], [-7.867, -0.909, -4.758], [-4.717, -0.909, -4.758], [-6.296, 1.819, -4.75], [-1.567, 4.539, -4.757], [-3.138, 1.818, -4.75], [-7.864, -0.908, -2.798], [-4.718, -0.908, -2.798], [-6.291, 1.816, -2.798], [-1.573, 4.54, -2.798], [-3.145, 1.816, -2.798], [-6.291, 0.0, -2.226], [-3.145, 0.0, -2.226], [-4.718, 2.724, -2.226], [0.0, 0.0, -2.226], [-1.573, 2.724, -2.226], [-6.291, 0.0, -0.334], [-3.145, 0.0, -0.334], [-4.718, 2.724, -0.334], [0.0, 0.0, -0.334], [-1.573, 2.724, -0.334], [-7.864, -0.908, 0.334], [-4.718, -0.908, 0.334], [-6.291, 1.816, 0.334], [-1.573, 4.54, 0.334], [-3.145, 1.816, 0.334], [-7.864, -0.908, 2.3], [-4.718, -0.908, 2.3], [-6.291, 1.816, 2.3], [-1.573, 4.54, 2.3], [-3.145, 1.816, 2.3], [-6.291, 0.0, 2.872], [-3.145, 0.0, 2.872], [-4.718, 2.724, 2.872], [0.0, 0.0, 2.872], [-1.573, 2.724, 2.872], [-6.28, -0.006, 4.762], [-3.143, -0.005, 4.763], [-4.711, 2.718, 4.758], [0.009, -0.006, 4.767], [-1.568, 2.718, 4.767], [-7.851, -0.909, 5.424], [-4.71, -0.922, 5.434], [-6.275, 1.808, 5.43], [-1.571, 4.538, 5.424], [-3.145, 1.809, 5.433], [-4.703, -0.934, 7.39], [-3.14, 1.803, 7.393], [-6.263, 1.802, 7.389], [-7.838, -0.913, 7.387], [-1.568, 4.535, 7.387], [-1.564, 2.709, 7.933], [-7.838, 2.707, 7.927], [-3.154, -0.01, 7.976], [-6.25, -0.009, 7.975], [-4.703, 2.711, 8.02], [-7.822, 2.691, 9.809], [-1.564, 2.696, 9.817], [-3.175, -0.019, 9.87], [-6.216, -0.018, 9.87], [-4.698, 2.69, 9.926], [-1.591, 4.533, 10.426], [-7.787, -0.936, 10.422], [-6.277, 1.782, 10.64], [-3.119, 1.784, 10.633], [-4.694, -0.96, 10.733], [-1.01, 2.857, 12.361], [-0.661, 0.158, 12.479], [-6.125, -1.474, 12.956], [-3.347, 3.976, 13.028], [-3.146, 1.222, 13.128], [-6.413, 1.217, 13.129], [-4.781, 2.403, 14.639], [-4.784, -0.23, 14.718], [-0.874, 4.718, 14.653], [-0.876, 2.192, 14.628], [-6.784, -1.84, 15.756], [-2.78, 0.863, 15.855], [-6.77, 0.876, 15.866], [-2.829, 3.598, 15.826], [-0.854, 2.245, 17.268], [-4.794, 2.211, 17.24], [-0.847, 4.97, 17.271], [-4.794, -0.525, 17.256], [-2.82, 3.585, 18.591], [-6.756, -1.867, 18.569], [-2.819, 0.849, 18.593], [-6.75, 0.851, 18.604], [-0.851, 2.214, 19.929], [-4.79, 2.212, 19.912], [-0.844, 4.932, 19.936], [-4.787, -0.506, 19.92], [-2.826, 3.573, 21.272], [-6.742, -1.87, 21.268], [-2.819, 0.85, 21.277], [-6.743, 0.851, 21.312], [-4.778, -0.507, 22.62], [-0.853, 2.221, 22.596], [-4.79, 2.196, 22.612], [-0.841, 4.926, 22.626]]}}, {"contact_face": "(010)", "contact_strains_percent": [0.2, -4.8], "area_angstrom2": 42.8, "formula": "Al20Ga25N45Pd28V14", "electron_barrier_eV": 1.64, "hole_barrier_eV": 2.55, "interface_energy_J_per_m2": 1.51, "rough_electron_barrier_at_the_opposite_face_eV": 1.72, "k_mesh": [6, 4, 1], "largest_force_eV_per_angstrom": 0.082, "relaxation_settled": true, "thickest_mixed_layer_angstrom": 2.5, "contact_atoms": 42, "contact_atoms_over_3.6_angstrom_from_the_semiconductors": 26, "structure_from_the_learned_potential": {"lattice_angstrom": [[0.0, 5.448, 0.0], [-7.864, -2.724, 0.0], [-1.579, -2.353, 36.924]], "species": ["V", "V", "Pd", "Pd", "Pd", "Pd", "Pd", "Pd", "Pd", "Pd", "V", "V", "N", "N", "N", "N", "N", "Ga", "Ga", "Ga", "Ga", "Ga", "N", "N", "N", "N", "N", "Al", "Al", "Al", "Al", "Al", "N", "N", "N", "N", "N", "Ga", "Ga", "Ga", "Ga", "Ga", "N", "N", "N", "N", "N", "Al", "Al", "Al", "Al", "Al", "N", "N", "N", "N", "N", "Ga", "Ga", "Ga", "Ga", "Ga", "N", "N", "N", "N", "N", "Al", "Al", "Al", "Al", "Al", "N", "N", "N", "N", "N", "Ga", "Ga", "Ga", "Ga", "Ga", "Al", "N", "N", "N", "N", "N", "Al", "Al", "Al", "Al", "N", "N", "N", "N", "Ga", "Ga", "V", "Ga", "Ga", "N", "Pd", "Pd", "V", "Pd", "Pd", "Ga", "V", "Pd", "V", "Pd", "Pd", "Pd", "V", "V", "Pd", "Pd", "Pd", "Pd", "V", "V", "Pd", "Pd", "Pd", "Pd", "V", "V", "Pd", "Pd", "Pd", "Pd"], "cartesian_positions_angstrom": [[-3.923, -1.312, -14.418], [-3.919, 1.415, -14.418], [-1.288, 4.129, -14.409], [-6.555, 1.404, -14.409], [-1.283, 1.412, -14.381], [-6.558, -1.311, -14.383], [-2.631, 2.778, -12.549], [-5.214, 0.053, -12.542], [-2.58, 0.044, -12.483], [-5.267, 2.765, -12.48], [-7.854, 2.702, -12.472], [-7.85, 0.181, -12.227], [-6.429, 0.006, -10.604], [-1.437, 2.73, -10.599], [0.0, 5.426, -10.555], [-3.134, -0.006, -10.435], [-4.729, 2.717, -10.431], [-4.75, -0.897, -9.909], [-3.111, 1.827, -9.908], [-1.576, 4.507, -9.847], [-6.287, 1.783, -9.847], [-0.002, 1.741, -9.759], [-4.736, -0.887, -7.927], [-3.128, 1.835, -7.926], [-1.561, 4.53, -7.897], [-6.302, 1.806, -7.897], [0.0, 1.797, -7.86], [-4.715, 2.736, -7.346], [-3.149, 0.011, -7.346], [-1.581, 2.724, -7.296], [-6.283, -0.001, -7.295], [0.0, 5.425, -7.283], [-6.292, 0.001, -5.42], [-3.148, 0.002, -5.45], [-4.718, 2.726, -5.45], [-0.001, -0.004, -5.414], [-1.574, 2.724, -5.421], [-7.864, -0.907, -4.748], [-4.714, -0.909, -4.76], [-6.284, 1.819, -4.752], [-1.581, 4.542, -4.752], [-3.151, 1.815, -4.76], [-7.864, -0.908, -2.798], [-4.718, -0.908, -2.798], [-6.291, 1.816, -2.798], [-1.573, 4.54, -2.798], [-3.145, 1.816, -2.798], [-6.291, 0.0, -2.226], [-3.145, 0.0, -2.226], [-4.718, 2.724, -2.226], [0.0, 0.0, -2.226], [-1.573, 2.724, -2.226], [-6.291, 0.0, -0.334], [-3.145, 0.0, -0.334], [-4.718, 2.724, -0.334], [0.0, 0.0, -0.334], [-1.573, 2.724, -0.334], [-7.864, -0.908, 0.334], [-4.718, -0.908, 0.334], [-6.291, 1.816, 0.334], [-1.573, 4.54, 0.334], [-3.145, 1.816, 0.334], [-7.864, -0.908, 2.3], [-4.718, -0.908, 2.3], [-6.291, 1.816, 2.3], [-1.573, 4.54, 2.3], [-3.145, 1.816, 2.3], [-6.291, 0.0, 2.872], [-3.145, 0.0, 2.872], [-4.718, 2.724, 2.872], [0.0, 0.0, 2.872], [-1.573, 2.724, 2.872], [-6.294, -0.002, 4.774], [-3.145, 0.003, 4.773], [-4.717, 2.724, 4.775], [-0.001, 0.002, 4.773], [-1.573, 2.724, 4.774], [-7.866, -0.907, 5.424], [-4.717, -0.906, 5.42], [-6.292, 1.816, 5.419], [-1.573, 4.54, 5.416], [-3.144, 1.818, 5.424], [-1.573, 2.725, 7.96], [-4.709, -0.905, 7.394], [-6.3, 1.819, 7.393], [-7.872, -0.908, 7.409], [-1.573, 4.536, 7.4], [-3.138, 1.816, 7.409], [-6.287, -0.001, 7.943], [-0.002, 0.003, 7.945], [-3.144, 0.002, 7.948], [-4.722, 2.723, 7.944], [-6.278, -0.021, 9.822], [-4.735, 2.704, 9.824], [-0.061, -0.01, 9.885], [-3.09, -0.009, 9.888], [-3.191, 1.858, 10.67], [-6.254, 1.775, 10.605], [-1.575, 4.559, 10.506], [-4.761, -0.949, 10.608], [-7.823, -0.867, 10.666], [-1.574, 2.784, 9.917], [-6.873, -2.256, 12.724], [-4.131, 0.467, 12.729], [-1.568, 3.141, 12.903], [-6.855, 0.471, 12.767], [-4.147, 3.195, 12.769], [-1.571, 0.37, 12.929], [-5.502, -0.927, 14.752], [-2.889, 1.802, 14.781], [-5.5, 1.801, 14.752], [-0.248, 1.804, 14.781], [-2.883, 4.499, 14.795], [-0.253, 4.5, 14.796], [-1.568, 3.152, 16.74], [-1.569, 0.422, 16.723], [-4.202, 3.15, 16.718], [-4.204, 0.427, 16.71], [-6.796, 3.149, 16.713], [-6.797, 0.424, 16.72], [-5.5, -0.939, 18.647], [-5.5, 1.785, 18.648], [-0.266, 1.79, 18.653], [-0.266, 4.51, 18.651], [-2.871, 1.788, 18.653], [-2.871, 4.509, 18.652], [-1.568, 3.151, 20.609], [-1.569, 0.418, 20.556], [-4.197, 3.152, 20.597], [-4.198, 0.423, 20.577], [-6.802, 3.145, 20.578], [-6.803, 0.425, 20.598]]}, "structure_relaxed_in_r2scan": {"lattice_angstrom": [[0.0, 5.448, 0.0], [-7.864, -2.724, 0.0], [-1.575, -2.268, 37.014]], "species": ["V", "V", "Pd", "Pd", "Pd", "Pd", "Pd", "Pd", "Pd", "Pd", "V", "V", "N", "N", "N", "N", "N", "Ga", "Ga", "Ga", "Ga", "Ga", "N", "N", "N", "N", "N", "Al", "Al", "Al", "Al", "Al", "N", "N", "N", "N", "N", "Ga", "Ga", "Ga", "Ga", "Ga", "N", "N", "N", "N", "N", "Al", "Al", "Al", "Al", "Al", "N", "N", "N", "N", "N", "Ga", "Ga", "Ga", "Ga", "Ga", "N", "N", "N", "N", "N", "Al", "Al", "Al", "Al", "Al", "N", "N", "N", "N", "N", "Ga", "Ga", "Ga", "Ga", "Ga", "Al", "N", "N", "N", "N", "N", "Al", "Al", "Al", "Al", "N", "N", "N", "N", "Ga", "Ga", "V", "Ga", "Ga", "N", "Pd", "Pd", "V", "Pd", "Pd", "Ga", "V", "Pd", "V", "Pd", "Pd", "Pd", "V", "V", "Pd", "Pd", "Pd", "Pd", "V", "V", "Pd", "Pd", "Pd", "Pd", "V", "V", "Pd", "Pd", "Pd", "Pd"], "cartesian_positions_angstrom": [[-3.932, -1.355, -14.436], [-3.929, 1.37, -14.436], [-1.307, 4.083, -14.437], [-6.553, 1.361, -14.44], [-1.304, 1.361, -14.412], [-6.561, -1.359, -14.405], [-2.602, 2.736, -12.504], [-5.258, 0.014, -12.504], [-2.611, -0.003, -12.484], [-5.251, 2.72, -12.484], [-7.866, 2.612, -12.496], [-7.86, 0.274, -12.242], [-6.411, 0.017, -10.564], [-1.45, 2.74, -10.564], [0.001, 5.43, -10.549], [-3.134, 0.006, -10.43], [-4.727, 2.73, -10.43], [-4.75, -0.888, -9.905], [-3.111, 1.836, -9.904], [-1.574, 4.52, -9.845], [-6.287, 1.798, -9.845], [0.001, 1.748, -9.784], [-4.732, -0.887, -7.911], [-3.13, 1.837, -7.91], [-1.562, 4.538, -7.88], [-6.3, 1.814, -7.88], [0.001, 1.8, -7.86], [-4.713, 2.738, -7.343], [-3.149, 0.014, -7.343], [-1.577, 2.727, -7.302], [-6.285, 0.003, -7.302], [0.001, 5.434, -7.285], [-6.291, 0.002, -5.416], [-3.146, 0.004, -5.439], [-4.716, 2.728, -5.439], [0.0, 0.0, -5.405], [-1.572, 2.726, -5.416], [-7.863, -0.905, -4.753], [-4.714, -0.907, -4.764], [-6.284, 1.819, -4.758], [-1.579, 4.543, -4.758], [-3.149, 1.817, -4.764], [-7.864, -0.908, -2.798], [-4.718, -0.908, -2.798], [-6.291, 1.816, -2.798], [-1.573, 4.54, -2.798], [-3.145, 1.816, -2.798], [-6.291, 0.0, -2.226], [-3.145, 0.0, -2.226], [-4.718, 2.724, -2.226], [0.0, 0.0, -2.226], [-1.573, 2.724, -2.226], [-6.291, 0.0, -0.334], [-3.145, 0.0, -0.334], [-4.718, 2.724, -0.334], [0.0, 0.0, -0.334], [-1.573, 2.724, -0.334], [-7.864, -0.908, 0.334], [-4.718, -0.908, 0.334], [-6.291, 1.816, 0.334], [-1.573, 4.54, 0.334], [-3.145, 1.816, 0.334], [-7.864, -0.908, 2.3], [-4.718, -0.908, 2.3], [-6.291, 1.816, 2.3], [-1.573, 4.54, 2.3], [-3.145, 1.816, 2.3], [-6.291, 0.0, 2.872], [-3.145, 0.0, 2.872], [-4.718, 2.724, 2.872], [0.0, 0.0, 2.872], [-1.573, 2.724, 2.872], [-6.289, -0.006, 4.77], [-3.145, -0.005, 4.762], [-4.718, 2.718, 4.769], [0.002, -0.005, 4.762], [-1.572, 2.718, 4.77], [-7.86, -0.917, 5.426], [-4.713, -0.914, 5.43], [-6.294, 1.811, 5.43], [-1.572, 4.539, 5.419], [-3.146, 1.807, 5.426], [-1.57, 2.716, 7.927], [-4.704, -0.918, 7.393], [-6.3, 1.806, 7.393], [-7.862, -0.925, 7.395], [-1.57, 4.534, 7.379], [-3.142, 1.799, 7.395], [-6.283, -0.016, 7.964], [-0.004, -0.012, 7.974], [-3.137, -0.012, 7.974], [-4.721, 2.708, 7.964], [-6.268, -0.04, 9.833], [-4.733, 2.684, 9.835], [-0.07, -0.05, 9.905], [-3.068, -0.05, 9.905], [-3.171, 1.854, 10.704], [-6.254, 1.763, 10.642], [-1.569, 4.455, 10.531], [-4.747, -0.961, 10.642], [-7.83, -0.867, 10.702], [-1.569, 2.749, 9.825], [-6.885, -2.217, 12.731], [-4.135, 0.483, 12.736], [-1.576, 3.271, 12.917], [-6.874, 0.513, 12.801], [-4.145, 3.21, 12.801], [-1.578, 0.482, 12.981], [-5.512, -0.909, 14.748], [-2.903, 1.833, 14.798], [-5.505, 1.825, 14.761], [-0.25, 1.841, 14.793], [-2.904, 4.534, 14.804], [-0.252, 4.544, 14.807], [-1.574, 3.195, 16.758], [-1.578, 0.456, 16.757], [-4.201, 3.184, 16.743], [-4.208, 0.461, 16.746], [-6.81, 3.192, 16.746], [-6.817, 0.466, 16.741], [-5.51, -0.897, 18.688], [-5.507, 1.825, 18.684], [-0.263, 1.828, 18.698], [-0.266, 4.547, 18.695], [-2.884, 1.824, 18.693], [-2.891, 4.545, 18.698], [-1.575, 3.198, 20.674], [-1.577, 0.452, 20.605], [-4.201, 3.182, 20.643], [-4.192, 0.457, 20.637], [-6.823, 3.183, 20.638], [-6.814, 0.468, 20.644]]}}], "notes_on_the_results": {"notes": ["in 2 of its 4 cells the two crystals have mixed, so the interface isn't abrupt: the barrier there is that of the mixed layer found, and not of the contact's own crystal and face, and the interface energy includes the heat of that reaction, as far as this thin cell and short search let it go", "the search could add or remove atoms at the chemical potentials given, as if from a reservoir, and the interface energy includes what that gained; had the two crystals been their only source, with pure elements left over or the alloy's proportions shifted, the same cells would give 1.55 J/m², or less if those elements reacted in turn"]}, "run_times": ["structure search with the learned potential PET-MAD, 8 runs (132 to 189 atoms): 744 to 985 s each on 16 vCPUs (AMD EPYC, Intel Xeon).", "r²SCAN relaxation in our DFT code, 4 runs (132 to 189 atoms): 416 to 930 s each on 16 vCPUs (AMD EPYC, Intel Xeon).", "r²SCAN single point in our DFT code (189 atoms): 2,821 s on 16 vCPUs (AMD EPYC).", "r²SCAN single point in our DFT code, 3 runs (132 to 180 atoms): 209 to 363 s each on 16 vCPUs (AMD EPYC)."]}